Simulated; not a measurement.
{"formula": "BiS2", "space_group": "C2/m", "property": "band gap's change with temperature", "method": {"name": "the non-adiabatic theory of Allen, Heine and Cardona, with r²SCAN's electrons and harmonic phonons from displaced atoms in a supercell", "program": "VASP 6.6.1, with our DFT code for the Born charges, the electronic permittivity and the expansion's effect on the gap; UPET 0.3.1 for the learned potentials; phonopy 4.13.0 to test the phonons; and our own scripts for the force constants, the longest polar waves, Fröhlich's estimate and the expansion", "known_error": "In our tests on tetrahedral group IV, III–V and II–VI semiconductors, 12 slopes near 300 K were typically 12% off measurement, mostly too gentle, and 15 zero-point shifts 40% off (most against the values in Miglio et al., arXiv:2011.12765), mostly too large in size, but other crystals may err far more: in LiH the method missed nearly all of the gap's measured fall from 0 to 300 K."}, "notes": ["The thermal expansion is by the quasi-harmonic approximation to first order, in the learned potential PET-OMAD, on a structure that the potential relaxed and DFT didn't. Its strains are put on the cell that is given, and DFT gives their effect on the gap.", "That expansion may be far off, as the learned potential that gives it has no dispersion, which layers, chains and molecules need.", "The phonons were calculated in one supercell, of 72 atoms and with one wave vector for its electrons, and interpolated to a mesh of 18×18×8, with a correction for longer polar waves.", "A broadening of the levels by 20 meV leaves the polar phonons' part of the slope unsure by about 20%, and usually too steep.", "With Bi, spin–orbit coupling can change an edge and its shift.", "Each shift, and each change of the cell, is from the static crystal, whose atoms are at rest. A band edge's shift is positive upward in energy. The edges' wave vectors are the ground state's, and a real or warm crystal may order its valleys otherwise. Excitons, spin–orbit coupling and the phonons' anharmonicity are left out.", "The vibrations are calculated without rVV10, in the cell that was relaxed with it.", "In our tests on layered HfS₂ and MoSe₂, the gap's fall from 0 to 300 K at a fixed lattice was a fifth and a half of the measured one (PMC9502516 and PMC8978178), and the expansion made both misses larger.", "Fröhlich's binding, αħω, is what the field of the polar phonons alone would give a carrier at its band edge, and is only for comparison. Its mass is the square of the mean of √m over directions and over the edge's bands, a polar phonon's energy from the edge.", "A band edge's k is in the reciprocal vectors of the cell that is given.", "The remaining notes are on the crystal's structure and ground state.", "Without spin–orbit coupling, the gap in r²SCAN+rVV10 of a compound of Pb, Bi or Po can be far wider than the real one, as it is in PbTe and Bi₂Te₃.", "With spin–orbit coupling a gap in r²SCAN+rVV10 is usually too narrow, so it needn't be nearer the real one than the gap without."], "caution": "Some of these results are doubtful; see the notes after them.", "structure": {"cell": {"a": 15.835, "b": 4.021, "c": 11.404, "beta": 127.47}, "sites": [["Bi", "4i", 0.1053, 0, 0.3844], ["Bi", "4i", 0.203, 0, 0.1047], ["S", "4i", 0.1565, 0, 0.841], ["S", "4i", 0.2866, 0, 0.6509], ["S", "4i", 0.4229, 0, 0.4653], ["S", "4i", 0.4642, 0, 0.052]], "relaxed_in": "r²SCAN+rVV10", "starting_structure": "a calculated one from the Materials Project"}, "values": {"slope_at_300_K_meV_per_K": null, "zero_point_shift_meV": null, "shift_at_300_K_meV": null}, "ground_state": {"method": "r²SCAN+rVV10", "program": "our DFT code", "energy_above_hull_meV_per_atom": 11, "band_gap_eV": 1.3, "band_gap_with_spin_orbit_eV": 0.9, "magnetic_order": "none"}, "notes_on_the_results": {"notes": ["No value is given.", "In r²SCAN a phonon branch is imaginary or nearly so between the wave vectors that were calculated.", "Either the crystal is close to a distortion or the interpolation fails, and harmonic averages can't be trusted.", "The run's numbers follow all the same, and may be far off.", "At a fixed lattice, zero-point motion moves the valence edge (at a point near k = (1.01, 0.28, −0.47)) by +40 meV and the conduction edge (at a point near k = (0.62, 0, −0.69)) by −46, and so the gap by −87.", "At 300 K these are +65, −102 and −167 meV.", "For comparison, the long-range field of polar phonons alone would bind a hole by 23 meV (α = 0.94, with ⟨√m⟩² = 0.4 electron masses), and an electron by 24 meV (α = 1, with ⟨√m⟩² = 0.48 electron masses).", "That is Fröhlich's αħω, with ε∞ = 12.0, ε₀ = 53.1 and a mean polar phonon of 24 meV.", "The phonons' mean energy is 21 meV.", "The atoms' root mean square displacements along one axis at 0 and 300 K are, in pm: S 5.5 and 12.2; Bi 3.9 and 13.3.", "The expansion changes the volume by +0.35% at 0 K and +1.38% at 300 K, by which temperature it has changed a by +0.54%, b by +0.56% and c by +0.38%.", "That would move the gap by +10 meV at 0 K and +27 meV at 300 K, with a slope of +0.072 meV/K.", "At a fixed lattice, the gap changes by −0.385 meV/K near 300 K.", "With that expansion, which is itself unsure, the gap's shifts at 0 and 300 K would be −77 and −140 meV, with a slope of −0.314 meV/K.", "None of these shifts is settled.", "Halving that mesh moves the shifts at 0 and 300 K by 30 and 33 meV, and the slope by 0.01 meV/K, so they are rough.", "The valence edge's shift was taken 0.09 Å⁻¹ from it, at the nearest point that the sums' meshes hold, which makes it less sure.", "The conduction edge's shift was taken 0.03 Å⁻¹ from it, at the nearest point that the sums' meshes hold, which makes it less sure.", "Some phonons come out imaginary or next to zero from the interpolation, and the imaginary ones are left out.", "In VASP's runs for the vibrations, the gap between the wave vectors of the ground state's edges is 1.34 eV before any shift.", "The modes that slide and bend the layers are therefore rough, and so is the slope, which they feed."]}, "run_times": {"this_property": ["Our DFT code, r²SCAN single point (12 atoms, 60 k-points): 9 s on 4 vCPUs (AMD EPYC).", "Our DFT code, r²SCAN DFPT permittivity and Born charges with their ground state (12 atoms, 60 k-points, 120-point k-mesh for the field's response in a reduced basis): 4.3 min on 16 vCPUs (AMD EPYC).", "The learned potential PET-OMAD, relaxation, and quasi-harmonic phonons in supercells (12-atom unit cell): 1.8 min on 4 vCPUs (AMD EPYC).", "Our DFT code, r²SCAN+rVV10 single point, 4 runs (12 atoms, 135 k-points): 6 to 13 s each on 16 vCPUs, summing to 40 s.", "Our DFT code, r²SCAN+rVV10 single point with band energies, 4 runs (12 atoms, 40 k-points, bands at 63 k-points): 6 to 12 s each on 16 vCPUs, summing to 37 s.", "Our DFT code, r²SCAN+rVV10 single point with band energies, 5 runs (12 atoms, 40 k-points): from 15 s (bands at 8 k-points) to 21 s (bands at 15 k-points) on 4 vCPUs, summing to 87 s."]}}